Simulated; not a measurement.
{"formula": "CsTcP", "space_group": "P4/nmm", "property": "magnetic ground state among collinear orders", "method": {"name": "r²SCAN+rVV10", "program": "dft", "known_error": "On metals with no moment on V to Ni or in an f shell in our tests, it told rightly whether a magnet has a net moment or is an antiferromagnet in 4 of 7, gave moments to 7 of 18 that have no magnetic order, and made weak magnets' moments several times too large. Its competing phases and elements may have used any of our builds. Put on one zero, their energies agreed within 0.13 meV per atom in nine of ten, but about one magnetic run in fifty ended in another state."}, "notes": ["The moments are spins alone, and a site's is that within a sphere whose radius is about 0.4 of its atom's shortest bond."], "caution": "Some of these results are doubtful; see the notes after them.", "values": {"magnetic_order": "ferromagnetic", "kind_of_order_is_decided_in_this_method": false, "net_moment_μB_per_formula_unit": 0.25, "magnetisation_T": 0.029, "site_moments_μB": {"Tc": 0.32}, "spin_polarisation_at_fermi_level_percent": -23, "list_of_orders": [{"order": "parallel spins", "energy_meV_per_magnetic_atom": 0}, {"order": "spins opposed in all of the Tc–Tc pairs at 11.84 Å", "energy_meV_per_magnetic_atom": 6.0}, {"order": "no moments", "energy_meV_per_magnetic_atom": 16.8}]}, "structure": {"origin_choice": 2, "cell": {"a": 4.125, "c": 11.832}, "sites": [["Cs", "2c", 0.25, 0.25, 0.2722], ["Tc", "2a", 0.75, 0.25, 0], ["P", "2c", 0.25, 0.25, 0.9063]], "relaxed_in": "r²SCAN+rVV10", "starting_structure": "a calculated one from the Alexandria database"}, "ground_state": {"method": "r²SCAN+rVV10", "program": "dft", "energy_above_hull_meV_per_atom": 14}, "notes_on_the_results": {"notes": ["By their coarse meshes of k-points, the list's energies can be several meV off.", "The polarisation is averaged over about 0.1 eV, and is negative since it favours the minority spin.", "The magnetic order is undecided, since the lowest states are too close to rank with confidence. The values are for one of them. DFT often gives a metal weak moments that the real one lacks, so this one's may not be real.", "This is the lowest state found from ten collinear starts. The list's distances and energies, per Tc, are from rougher runs with fewer k-points, on the structure relaxed from parallel spins. With the two compared states relaxed and with the full k-points, the best other state lies 3.3 meV per Tc higher."]}}